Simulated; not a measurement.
{"formula": "LaSc(AsO4)2", "space_group": "P-3m1", "property": "lattice thermal conductivity", "of": {"temperature_K": 300}, "method": {"name": "harmonic phonons by finite displacements in r²SCAN", "program": "Our DFT code for the forces and phonopy 4.13 for the interpolation, with our own scripts for the force constants and sums", "known_error": "In our tests of r²SCAN, 11 of 136 crystals with a measured structure had an imaginary mode, and in 7 crystals whose lowest mode was at 20i to 73i cm⁻¹, VASP's lay within 9 cm⁻¹ of it."}, "notes": ["The remaining notes are on the crystal's structure and ground state.", "The gap in r²SCAN is typically 20 to 30% too narrow, by our tests."], "caution": "Some of these results are doubtful; see the notes after them.", "structure": {"cell": {"a": 5.409, "c": 6.937}, "sites": [["La", "1a", 0, 0, 0], ["Sc", "1b", 0, 0, 0.5], ["As", "2d", "1/3", "2/3", 0.2207], ["O", "2d", "1/3", "2/3", 0.9804], ["O", "6i", 0.1632, 0.8368, 0.298]], "relaxed_in": "r²SCAN", "starting_structure": "a calculated one from the Alexandria database"}, "values": {"conductivity_W_per_m_K": null}, "ground_state": {"method": "r²SCAN", "program": "our DFT code", "energy_above_hull_meV_per_atom": 85, "magnetic_order": "none"}, "notes_on_the_results": {"notes": ["No conductivity was calculated, since the Boltzmann equation needs every phonon to be real.", "There are imaginary modes at 4 of the 4 wavevectors that were calculated. The lowest calculated mode is 102i cm⁻¹ at A. It has 54% of its kinetic energy on O and 46% on La, and moves the atoms mostly perpendicular to c. O moves furthest. So the crystal would distort at 0 K, unless zero-point motion prevents it. Heat can make such a structure stable, which harmonic phonons can't show."]}, "run_times": {"this_property": ["Our DFT code, r²SCAN single point, 13 runs (12 atoms, 72 k-points): 12 to 34 s each on 4 vCPUs (Intel Xeon), summing to 6.6 min.", "Our DFT code, r²SCAN single point, 29 runs (24 atoms, 36 k-points): 8 to 26 s each on 16 vCPUs, summing to 7.3 min.", "Our DFT code, r²SCAN DFPT permittivity and Born charges with their ground state (12 atoms, 72 k-points, further k-points of its own for the field's response): 19 s on 16 vCPUs (Intel Xeon).", "phonopy, phonon spectrum and thermal properties from given force constants (12 atoms): 3 s on 4 vCPUs (AMD EPYC).", "phonopy, phonon density of states from given force constants (12 atoms): 3 s on 4 vCPUs (AMD EPYC).", "Together these used 2.5 vCPU-hours."]}}